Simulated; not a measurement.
{"material": "amorphous B₄₈N₃₉C₁₃ at 3.109 g/cm³", "nominal_atomic_percent": {"B": 48.0, "C": 13.0, "N": 39.0}, "how_its_cells_were_made": "Learned potentials (NEPs) cooled 6 melts of about 100 atoms (starting temperature 4700 to 5800 K) at 10 to 50 K/ps, at the stated density. Of several coolings of each, the amorphous one of lowest energy was annealed by the learned potential PET-MAD. The amorphous ones were 4 from NEP89. VASP, in r²SCAN+rVV10 without spin, then relaxed each glass's atoms at 0 K. Springs hindered gas molecules from forming while it was hot. The density is an input. So fast a quench leaves far more dangling bonds than a real film has, and the composition may really crystallise or unmix.", "cell": "Number 2 of 4. One cell's values scatter about the glass's.", "atoms_in_the_cell": {"B": 49, "C": 13, "N": 39}, "structure": {"method": "A learned potential's quench, last relaxed in r²SCAN+rVV10 by our DFT code.", "cubic_cell_side_angstrom": 8.698, "positions_angstrom": {"B": [[4.62, 4.2, 6.01], [0.45, 0.53, 5.94], [1.57, 5.58, 3.11], [5.28, 7.86, 5.1], [8.4, 7.21, 2.48], [4.56, 5.55, 0.22], [6.08, 3.02, 1.44], [4.41, 8.35, 1.64], [5.71, 2.95, 4.09], [3.53, 7.17, 7.1], [0.4, 8.43, 8.6], [7.46, 4.89, 3.11], [6.92, 8.58, 7.34], [7.53, 7.05, 5.49], [0.86, 0.66, 2.22], [5.85, 7.03, 0.12], [4.99, 1.52, 2.09], [7.81, 2.39, 5.28], [3.29, 0.9, 3.49], [8.43, 1.83, 8.01], [0.46, 4.14, 8.22], [2.94, 8.64, 5.89], [3.61, 3.59, 2.99], [0.47, 4.59, 3.99], [2.82, 1.64, 0.44], [1.9, 1.59, 4.36], [5.79, 6.23, 6.85], [1.33, 6.38, 0.42], [4.41, 0.63, 8.0], [1.18, 6.89, 6.47], [6.16, 2.17, 7.59], [0.32, 2.97, 4.06], [7.03, 0.3, 1.18], [7.0, 4.86, 0.63], [4.74, 4.08, 8.1], [8.07, 6.38, 7.55], [7.26, 4.19, 6.88], [3.23, 6.18, 5.2], [6.04, 6.65, 2.25], [7.49, 1.33, 2.93], [3.61, 6.27, 2.73], [6.46, 0.42, 5.04], [2.62, 4.32, 1.04], [1.76, 2.51, 2.22], [7.78, 4.05, 4.67], [5.41, 5.56, 4.35], [2.28, 4.83, 7.24], [1.77, 7.79, 4.19], [8.36, 3.07, 1.5]], "C": [[8.6, 6.17, 5.98], [0.99, 4.01, 6.74], [1.46, 2.59, 6.48], [1.53, 0.07, 0.86], [1.04, 6.62, 2.01], [0.75, 2.0, 5.24], [2.1, 7.43, 1.25], [8.63, 4.71, 5.82], [2.03, 0.75, 8.16], [2.96, 2.71, 6.57], [0.25, 2.26, 2.62], [3.77, 2.19, 5.65], [0.96, 1.31, 7.25]], "N": [[2.49, 6.17, 6.59], [7.33, 2.63, 6.8], [4.15, 5.07, 4.96], [6.82, 1.66, 4.3], [3.12, 8.7, 7.43], [1.8, 0.33, 3.41], [2.68, 2.44, 3.33], [3.95, 7.58, 5.6], [4.47, 0.43, 2.9], [6.09, 6.65, 5.38], [5.89, 7.96, 1.28], [4.62, 6.66, 7.88], [5.89, 5.73, 0.88], [5.68, 0.8, 7.38], [7.79, 0.45, 8.51], [6.4, 4.34, 4.13], [7.88, 4.98, 8.16], [7.35, 6.37, 2.85], [5.81, 4.73, 6.87], [7.33, 4.05, 1.79], [3.21, 1.1, 5.02], [7.64, 8.56, 5.84], [4.9, 2.84, 5.35], [3.48, 7.17, 1.56], [2.48, 6.56, 3.94], [6.5, 1.58, 1.79], [0.04, 2.89, 0.2], [4.99, 6.34, 3.18], [1.47, 8.13, 5.61], [2.97, 4.81, 2.4], [4.96, 2.99, 2.63], [6.78, 7.12, 7.69], [8.14, 8.7, 2.36], [5.66, 3.07, 8.69], [3.53, 3.9, 7.12], [2.46, 2.88, 1.01], [0.59, 7.12, 8.01], [4.15, 1.01, 0.7], [1.81, 5.03, 0.07]]}}, "density": {"method": "It's an input.", "g_per_cm3": 3.11}, "pressure": {"method": "The static pressure at that density, in r²SCAN+rVV10 by our DFT code.", "known_error": "It was within 1.5 GPa of VASP's in 19 films. It depends on the quench, and isn't a prediction of a deposited film's stress.", "caution": "Some of these results are doubtful; see the notes after them.", "gpa": 14.6, "notes_on_the_results": {"caution": ["At this density the quenched network is strongly compressed, so the values below aren't those of a film that is free of stress."]}}, "thermal_conductivity": {"method": "Calculated by the harmonic theory of Allen and Feldman, in r²SCAN+rVV10 without spin, by our plane-wave PAW DFT code. That relaxed the cell's atoms again at its volume, to 0.003 eV/Å, and found its force constants by perturbation theory, at 500 eV and the k-point (¼, ¼, ¼). They were interpolated to 4×4×4 wavevectors, with the long-ranged forces of the Born charges. A mode's diffusivity sums its couplings to the others by the heat flux, and we gave that sum's delta function a Gaussian's standard deviation of 2.6 meV, which is four spacings of the lower half of the modes. The modes have Bose–Einstein statistics, and the structure is frozen at every temperature. Anharmonicity, the long free paths of sound waves, any electrons' heat and a film's interfaces are left out.", "known_error": "It failed its check, and can read far too low. For 17 films of silicon nitride, silicon and carbon at room temperature, it gave a median 0.7 of the measured value, and 0.4 to 1.0 for eight in ten. It told them apart no better than one constant does. Hydrogenated silicon came out at a third of the measured value, and a bulk diamond-like carbon at under a tenth. Three carbon films read 0.8 to 1.5 at room temperature, and 0.4 to 0.9 at 100 K.", "cautions": ["Some of these results are doubtful; see the notes after them."], "at_300_k_w_per_m_k": 2.09, "along_x_y_and_z_at_300_k_w_per_m_k": [2.1, 2.28, 1.89], "by_temperature_w_per_m_k": {"100 K": 0.432, "150 K": 0.863, "200 K": 1.32, "250 K": 1.73, "300 K": 2.09, "400 K": 2.63, "500 K": 2.98, "600 K": 3.22}, "notes_on_the_results": {"cautions": ["In this cell, halving or doubling the Gaussian changes the value at 100 K by 28%."]}}, "dielectric_response": {"method": "Perturbation theory in r²SCAN+rVV10 by our DFT code, on a shifted 2×2×2 mesh, with the ions' part from the harmonic modes at Γ. One soft mode can dominate that part in a cell.", "known_error": "These weren't checked against measurements, and defect levels in a quenched cell's gap can inflate them. In 16 cells the electronic constant was a median 7% above that of a method in VASP, and the static one 11%.", "electronic_dielectric_constant": 5.86, "static_dielectric_constant": 10.8, "mean_born_charges_e": {"B": 1.97, "C": -0.76, "N": -2.22}}, "notes_on_the_results": {"remarks": ["2 of the 6 melts ended with crystallites or stacked layers, and are left out."]}, "run_times": ["r²SCAN+rVV10 relaxation, perturbation theory with a field and Allen–Feldman sums in our DFT code (101 atoms): 348 s on 16 vCPUs (AMD EPYC)."]}